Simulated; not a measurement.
{"formula": "CsNaPuF6", "space_group": "P-31c", "property": "orbital make-up of the electronic states", "method": {"name": "r²SCAN+U (U = 1 eV on Pu), with Löwdin's projections of the states", "program": "dft", "known_error": "We haven't tested it with a U on an f shell, and without a U another choice of orbitals often changes a share by 10 to 60% of itself, and typically moves a centre by 0.1 eV, or by 0.3 for an early metal's d and 0.7 for a metal's p."}, "notes": ["The DFT code projects the states on free atoms' orbitals, made orthogonal by Löwdin's method, and our own script averages over energy, so counts and shares are approximate.", "A shell's centre is the mean energy of the middle 80% of its filled states, over all its element's atoms, and its marks are the means around their 10% and 90% points. Its count includes its share of the bonds, so a formally empty shell has one too.", "What a shell has below the lowest energy that is counted, as in the 2s bands of N, O and F, is left out, so its count can be short.", "Energies are from the valence-band top, and states are counted down to −12 eV, or −17 for Cs 5p. A shell may have gaps between its marks, so its centre is a mean and needn't be a level. Weight in a distant band can pull a mark far out, and the centre too.", "The U lowers the filled states of the shell that it acts on and raises the empty ones, so these figures depend on its size.", "In reality the 5f states of Pu are much changed by spin–orbit coupling and by correlation, which are left out, so their figures are only a rough guide.", "The shares of the highest filled and the lowest empty state are means over any states that are degenerate with them. Those within 0.3 eV can differ, since a flatter band nearby can outweigh that state.", "The rest of the states lies in shells that aren't named, such as most elements' outer s, or in no orbital, as between the atoms. Most metals' empty p shells aren't projected on, so their neighbours' counts and shares take in part of that weight.", "The empty d shell of Cs isn't projected on, so the other atoms' shares take in part of that weight.", "The d shell of Pu is wide enough to take in part of the neighbours' states, so its weight in the filled states can be too high.", "These states are calculated without spin–orbit coupling, which would split Cs 5p.", "The remaining notes are on the crystal's structure and ground state.", "With spin–orbit coupling a gap in r²SCAN+U is usually too narrow, so it needn't be nearer the real one than the gap without.", "r²SCAN+U can choose the wrong magnetic order, or give one to a crystal that really has none."], "caution": "The crystal's structure or ground state is in some doubt; see the notes after the results.", "values": {"filled_shells": {"Cs 5p": {"electrons_per_atom": 6.0, "centre_eV": -5.84, "lower_mark_eV": -5.9, "upper_mark_eV": -4.7}, "Pu 6d": {"electrons_per_atom": 1.1, "centre_eV": -3.63, "lower_mark_eV": -4.3, "upper_mark_eV": -3.2}, "Pu 5f": {"electrons_per_atom": 4.6, "centre_eV": -1.14, "lower_mark_eV": -3.2, "upper_mark_eV": 0.0}, "F 2p": {"electrons_per_atom": 5.6, "centre_eV": -2.94, "lower_mark_eV": -3.9, "upper_mark_eV": -2.2}}, "shares_within_0.3_eV_of_the_valence_band_top_percent": {"Pu 5f": 77, "F 2p": 20, "the rest": 2}, "shares_within_0.3_eV_of_the_conduction_band_bottom_percent": {"Pu 5f": 92, "F 2p": 7, "the rest": 2}, "shares_of_the_highest_filled_state_percent": {"Pu 5f": 78, "F 2p": 20, "the rest": 2}, "shares_of_the_lowest_empty_state_percent": {"Pu 5f": 92, "F 2p": 6, "the rest": 2}, "other_spins_edge_below_the_valence_band_top_eV": 2.06, "other_spins_edge_above_the_conduction_band_bottom_eV": 0.98, "top_and_bottom_have_opposite_spins": false}, "structure": {"cell": {"a": 6.068, "c": 12.557}, "sites": [["Cs", "2b", 0, 0, 0], ["Na", "2c", "1/3", "2/3", 0.25], ["Pu", "2d", "2/3", "1/3", 0.25], ["F", "12i", 0.0174, 0.3879, 0.6562]], "relaxed_in": "r²SCAN+U (U = 1 eV on Pu)", "starting_structure": "a calculated one from the Alexandria database"}, "ground_state": {"method": "r²SCAN+U", "program": "dft", "energy_above_hull_meV_per_atom": 59, "magnetic_order": "ferromagnetic", "kind_of_order_is_decided_in_this_method": false}, "notes_on_the_results": {"notes": ["The highest energy at which Cs 5p holds most of the states is −5.74 eV, and the next band begins 1.65 eV above that.", "The remaining notes are on the crystal's structure and ground state.", "The ground state's moments on plutonium are the spins alone, without the orbital moments that spin–orbit coupling brings. The real moments on plutonium, and their order, may be quite different, or they may vanish.", "The magnetic order is undecided, since the lowest states are too close to rank with confidence.", "An order of the f orbitals strains the crystal by up to 2.2% and shifts atoms by up to 0.08 Å, which is averaged out in the structure that is given.", "The electrons with a U may settle in several states, and this is the lowest that a search found in this cell. An order of f orbitals can distort a crystal far more here than it really does."]}, "run_times": {"this_property": ["r²SCAN+U single point with density of states (18 atoms, 75 k-points, 605-point k-mesh for the density of states, spin-polarised): 2.5 min on 16 vCPUs (Intel Xeon)."]}}